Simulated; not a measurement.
{"formula": "NaBaP", "space_group": "P-62m", "property": "lattice thermal conductivity", "of": {"temperature_K": 300}, "method": {"name": "the phonons' Boltzmann equation with three-phonon, four-phonon and isotope scattering, and wave-like tunnelling between branches, on forces from r²SCAN+rVV10", "program": "The DFT code, phono3py 4.13 and FourPhonon 1.3, with our own scripts for the force constants", "known_error": "In our test of r²SCAN near 300 K on 44 crystals that are bonded in three dimensions, it lay typically 13% above single crystals' measured values and 50% above polycrystals', and one in ten was off by a factor of 2."}, "notes": ["The conductivity is a mean over directions, for the perfect lattice as it is at 0 K, whether or not that survives to this temperature.", "The force constants were fitted to the forces in 100 randomly displaced supercells, with Born charges found by perturbation theory with r²SCAN.", "The strongest bonds set the cubic forces' share, which says little of a loosely held atom.", "The carriers' medians are weighted by the heat that each mode carries, and that of the free path needn't be the product of the other two. These medians follow whichever modes still carry the heat, so more scattering can raise them.", "Branches are counted from the lowest at each wavevector.", "The phonons' mesh has 1,053 wavevectors, and a listed mode's share of the heat is that of all its equivalent wavevectors together. The modes nearest Γ also stand for the longer waves that the mesh misses, so their shares, and those of the lowest frequencies, depend on the mesh.", "Tunnelling between branches is in the conductivity, and is left out of the shares of the heat and of the medians.", "Wavevectors q are in the reciprocal axes of the conventional cell.", "The remaining notes are on the crystal's structure and ground state.", "The gap in r²SCAN+rVV10 is typically 20 to 30% too narrow, by our tests."], "structure": {"cell": {"a": 7.902, "c": 4.67}, "sites": [["Na", "3f", 0.2417, 0, 0], ["Ba", "3g", 0.5859, 0, 0.5], ["P", "1b", 0, 0, 0.5], ["P", "2c", "1/3", "2/3", 0]], "relaxed_in": "r²SCAN+rVV10", "starting_structure": "a measured one from the Crystallography Open Database"}, "values": {"conductivity_W_per_m_K": 2.3, "conductivity_by_axis_W_per_m_K": {"a": 2.0, "b": 2.0, "c": 2.8}, "isotopically_pure_conductivity_W_per_m_K": 2.3, "conductivity_in_100_nm_grains_W_per_m_K": 1.6, "conductivity_by_axis_within_one_100_nm_grain_W_per_m_K": {"a": 1.4, "b": 1.4, "c": 2.0}, "frequency_below_which_heat_is_carried_in_100_nm_grains_cm-1": {"50%": 50, "90%": 147}, "percent_of_heat_by_the_lowest_three_branches_in_100_nm_grains": 68, "lattice_thermal_diffusivity_mm2_per_s": 1.6, "isochoric_heat_capacity_MJ_per_m3_K": 1.41, "heat_carriers": {"median_free_path_nm": 31, "median_speed_km_per_s": 2.2, "median_lifetime_ps": 13, "percent_of_heat_capacity_that_carries_half_the_heat": 0.92}, "frequency_below_which_heat_is_carried_cm-1": {"50%": 43, "90%": 133}, "percent_of_heat_by_frequency_cm-1": {"0 to 20": 12, "20 to 40": 33, "40 to 60": 27, "60 to 80": 13, "80 to 100": 4, "100 to 120": 0, "120 to 140": 2, "140 to 160": 3, "160 to 180": 2, "over 180": 4}, "percent_of_heat_by_branch": {"1": 25, "2": 21, "3": 31, "4": 1, "5": 2, "6": 2, "7 to 27": 18}, "modes_that_carry_the_most_heat": [{"branch": 3, "at": "q = (1/9, 0, 0)", "equivalent_wavevectors": 6, "frequency_cm-1": 22, "speed_km_per_s": 4.0, "lifetime_ps": 49, "percent_of_heat": 6.1}, {"branch": 3, "at": "q = (1/9, 0, 1/13)", "equivalent_wavevectors": 12, "frequency_cm-1": 34, "speed_km_per_s": 4.2, "lifetime_ps": 18, "percent_of_heat": 4.4}, {"branch": 3, "at": "q = (0, 0, 1/13)", "equivalent_wavevectors": 2, "frequency_cm-1": 25, "speed_km_per_s": 4.4, "lifetime_ps": 70, "percent_of_heat": 4.1}, {"branch": 1, "at": "q = (1/9, 0, 1/13)", "equivalent_wavevectors": 12, "frequency_cm-1": 19, "speed_km_per_s": 2.3, "lifetime_ps": 50, "percent_of_heat": 3.9}, {"branch": 1, "at": "q = (1/9, 0, 0)", "equivalent_wavevectors": 6, "frequency_cm-1": 13, "speed_km_per_s": 2.3, "lifetime_ps": 65, "percent_of_heat": 2.7}, {"branch": 3, "at": "q = (1/9, 0, 2/13)", "equivalent_wavevectors": 12, "frequency_cm-1": 53, "speed_km_per_s": 3.9, "lifetime_ps": 16, "percent_of_heat": 2.6}, {"branch": 3, "at": "q = (1/9, 1/9, 1/13)", "equivalent_wavevectors": 12, "frequency_cm-1": 46, "speed_km_per_s": 3.8, "lifetime_ps": 15, "percent_of_heat": 2.4}, {"branch": 2, "at": "q = (1/9, 0, 0)", "equivalent_wavevectors": 6, "frequency_cm-1": 15, "speed_km_per_s": 2.7, "lifetime_ps": 40, "percent_of_heat": 2.3}], "heat_capacity_weighted_anharmonic_linewidth_percent_of_frequency": 2.3, "cubic_forces_at_classical_thermal_displacements_percent_of_harmonic": 18, "four_phonon_percent_of_heat_carrying_phonons_scattering": 6, "tunnelling_percent_of_conductivity": 6}, "ground_state": {"method": "r²SCAN+rVV10", "program": "dft", "energy_above_hull_meV_per_atom": 0, "magnetic_order": "none"}, "notes_on_the_results": {"notes": ["The conductivity would be 7% higher without four-phonon scattering, and 1% lower in the relaxation-time approximation.", "Our own correction for the longest sound waves, which phono3py's mesh samples poorly, gives 11% of the conductivity.", "The grains' walls are taken to scatter every phonon. The conductivity in grains includes 0.14 W/(m K) of tunnelling, which was calculated again with the walls' scattering added to the modes' widths. The values by axis within one grain include tunnelling.", "Tunnelling isn't calculated again for the mean values without four-phonon scattering and with one isotope of each element, but is held at 0.14 W/(m K).", "By the fitted force constants, the lowest optical mode at Γ is 69 cm⁻¹, moving the atoms mostly along c, with 100% of its kinetic energy on Ba; and the lowest mode of the waves that double the cell, at M, is 47 cm⁻¹, moving the atoms mostly perpendicular to c, with 88% of its kinetic energy on Ba. A mode can be low because its atoms are heavy, so these shares needn't show which atom is held most loosely.", "A separate calculation of its harmonic spectrum, by frozen waves, found no imaginary mode at its own wavevectors."]}, "run_times": {"this_property": ["Drawing of randomly displaced supercells: 1 s on 4 vCPUs (AMD EPYC).", "r²SCAN+rVV10 single point, 84 runs: from 6 s (45 atoms, 4 k-points) to 15 s (45 atoms, 2×2×2 k-mesh) on 16 vCPUs (AMD EPYC), summing to 14 min.", "r²SCAN+rVV10 single point, 20 runs: from 13 s to 19 s (both of those: 27 atoms, 2×2×2 k-mesh) on 4 vCPUs (AMD EPYC), summing to 5.5 min.", "r²SCAN DFPT permittivity and Born charges with their ground state (9 atoms, 112 k-points, further k-points of its own for the field's response): 29 s on 16 vCPUs (AMD EPYC).", "phono3py and FourPhonon, phonon Boltzmann transport with three-phonon scattering and randomly sampled four-phonon processes, after a fit of force constants to given forces (9 atoms, 1,053 three-phonon q-points): 2.5 min on 16 vCPUs (AMD EPYC).", "Together these used 5.0 vCPU-hours."]}}